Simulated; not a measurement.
{"formula": "TeSe5", "space_group": "C2", "property": "second-order optical susceptibility", "method": {"name": "r²SCAN perturbation theory to third order, for the electrons at low frequency with the ions held, on the structure from r²SCAN+rVV10", "program": "The DFT code, with our own scripts for the figures over directions", "known_error": "In our tests on CdTe, ZnGeP₂, GaAs and ZnO, whose gaps in r²SCAN are under 1.5 eV, the largest entries were 1.2, 1.2, 1.35 and 3.2 times those measured with infrared light (ZnO's by Zu et al., arXiv:2304.14532), and a smaller entry was far rougher."}, "notes": ["The response has local fields but no excitons, and keeps r²SCAN's own gap, which is about 1.0 eV on its k-mesh, though a mesh can miss the band edges.", "d is half of χ⁽²⁾, in Voigt's notation with x, y and z along a, b and c. Symmetry, and Kleinman's at low frequency, gives the entries that aren't listed, and all change sign in the inverted crystal.", "A powder's d is Kurtz and Perry's root mean square over orientations, which ignores phase matching. The largest d is a size, without its sign.", "The values leave out spin–orbit coupling.", "The remaining notes are on the crystal's structure and ground state.", "Without spin–orbit coupling, a narrow gap in r²SCAN+rVV10 of a compound of Sb, Te, Hg or Tl can be too wide as well as too narrow."], "structure": {"cell": {"a": 7.541, "b": 4.278, "c": 10.382, "beta": 90.66}, "sites": [["Te", "2a", 0, 0, 0], ["Se", "2b", 0, 0.9516, 0.5], ["Se", "4c", 0.1146, 0.6126, 0.3391], ["Se", "4c", 0.1149, 0.6164, 0.824]], "relaxed_in": "r²SCAN+rVV10", "starting_structure": "a calculated one, made by putting other elements into a structure from the Materials Project or the Crystallography Open Database and relaxing it with the learned potential PET-OMat"}, "values": {"powder_d_pm_per_V": 170, "largest_d_with_pump_and_harmonic_polarised_alike_pm_per_V": 261, "light_polarised_for_that_d": "along b", "d_pm_per_V": {"d22": 261, "d16": -240, "d14": -21.6, "d23": 7.25}, "refractive_indices_for_light_polarised": {"along b": 3.296, "at θ = 81° from z and φ = 180° from x": 3.309, "at θ = 9° from z and φ = 0° from x": 4.095}, "miller_ratio_pm_per_V": 0.102}, "ground_state": {"method": "r²SCAN+rVV10", "program": "dft", "energy_above_hull_meV_per_atom": 1, "magnetic_order": "none"}, "notes_on_the_results": {"notes": ["Miller's ratio is the powder's d over the cube of the mean linear susceptibility. The run bounds its own numerical error at 3.65 pm/V in an entry of d.", "The remaining notes are on the crystal's structure and ground state.", "The crystal's relaxation began in space group P1 with 6 atoms in the primitive cell, and ended within 0.03 Å of the higher symmetry of space group C2."]}, "run_times": {"this_property": ["r²SCAN DFPT Raman tensors and χ⁽²⁾ with their ground state (6 atoms, 108 k-points, 1,176-point k-mesh for the field's response in a reduced basis): 81 min on 16 vCPUs (Intel Xeon)."]}}